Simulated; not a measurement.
{"formula": "Zr3Hg", "space_group": "Pm-3n", "property": "phonon-limited electrical resistivity", "method": {"name": "Harmonic phonons and their coupling to the electrons by linear response in PBEsol, with spin–orbit coupling, and then the Boltzmann equation, whose result our own script scales to the converged plasma energy", "program": "our DFT code", "known_error": "In our tests on 16 heavy metals it gave 0.6 to 1.3 times the measured resistivities, and typically 0.85 times."}, "notes": ["The mesh of phonons stands for a supercell 11 Å wide. The electrons' smearing of 0.4 eV, with which the phonons were calculated, can hide a weak charge-density wave. For the sums over the Fermi surface, the phonons and their coupling were interpolated onto a much denser mesh.", "The wire is a square one along an edge of the cubic cell, whose walls scatter every electron diffusely. Wires in other directions may differ: in our two tests on cubic metals, they gave up to 7% more in NiAl, and about twice as much in ReO₃.", "In our tests on 19 superconductors, which were without spin–orbit coupling, λ in PBEsol missed the value inferred from experiment by a factor of 1.4 on average.", "It's in PBEsol since we don't run r²SCAN's linear response with spin–orbit coupling."], "caution": "Some of these results are doubtful; see the notes after them.", "values": {"resistivity_300K_microohm_cm": 25, "resistivity_rise_300K_percent_per_K": 0.36, "resistivity_77K_microohm_cm": 4.0, "resistivity_of_8nm_wire_along_best_of_three_axes_300K_microohm_cm": 43, "current_weighted_mean_free_path_300K_nm": 8.3, "drude_lifetime_300K_fs": 15, "electronic_thermal_conductivity_by_wiedemann_franz_300K_W_per_m_K": 30, "plasma_energy_eV": 3.6, "root_mean_square_fermi_speed_1e6_m_per_s": 0.39, "states_of_both_spins_at_fermi_level_per_eV_per_atom": 0.67, "electron_phonon_coupling_lambda": 0.29, "transport_electron_phonon_coupling": 0.28, "phonon_energy_below_which_half_of_the_transport_coupling_lies_meV": 17, "phonon_energy_below_which_half_of_the_resistivity_at_77K_lies_meV": 16}, "structure": {"cell": {"a": 5.584}, "sites": [["Zr", "6c", 0.25, 0, 0.5], ["Hg", "2a", 0, 0, 0]], "relaxed_in": "r²SCAN", "starting_structure": "a measured one from the Crystallography Open Database"}, "ground_state": {"method": "r²SCAN", "program": "our DFT code", "energy_above_hull_meV_per_atom": 0, "magnetic_order": "none"}, "notes_on_the_results": {"notes": ["The values aren't for the structure given, but for the one to which it relaxes again in PBEsol without spin–orbit coupling, where its volume is 3.5% smaller.", "The density of states is averaged over much less than 0.1 eV, and a mean over that range differs from it.", "In μΩ cm, the resistivity is 1207 times the transport coupling, λ_tr, over the square of the plasma energy in eV, times 0.96 for how fully 300 K excites the phonons, and times 0.98 for the rest: the current favours the states that scatter least, and the bands change within kT of the Fermi level. The rise with temperature and the value at 77 K are by Ziman's formula, which at 77 K lay 10 to 80% above the full Boltzmann equation in our tests.", "The mean free path isn't scaled to the converged plasma energy, and its convergence with the mesh for the Fermi surface wasn't checked. With an eighth of the points on the mesh for the Fermi surface, the resistivity comes out 1% lower, and the wire's differs by 1%. The full mesh's density of states is within 3% of the converged one. The phonons' own mesh wasn't refined.", "The remaining notes are on the crystal's structure and ground state.", "Only estimates put some other structures of this formula higher, so one may still be lower. They rest partly on a stored DFT result in VASP's r²SCAN+D4, shifted by a fit to the scale of our DFT code's r²SCAN, and partly on a structure that a learned potential relaxed, and DFT didn't."]}, "run_times": {"this_property": ["Our DFT code, PBEsol single point, 2 runs (8 atoms): 5 s (54 k-points) and 9 s (9×9×9 k-mesh) on 4 vCPUs (AMD EPYC).", "Our DFT code, PBEsol relaxation (8 atoms, 256 k-points, 5 steps): 11 s on 4 vCPUs (AMD EPYC).", "Our DFT code, PBEsol+SOC DFPT electron–phonon coupling with its ground state, Boltzmann resistivity and Eliashberg equations (8 atoms, 6×6×6 k-mesh, 2×2×2 q-mesh, 16×16×16 fine k- and q-mesh): 19 min on 60 vCPUs (Intel Xeon).", "Together these used 19 vCPU-hours."]}}